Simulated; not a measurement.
{"formula": "Cs3WF7", "space_group": "P4/mbm", "property": "orbital make-up of the electronic states", "method": {"name": "r²SCAN+U (U = 3 eV on W), with Löwdin's projections of the states", "program": "our DFT code", "known_error": "In our tests on eleven compounds of Cr to Ni, VASP's U, which acts on other orbitals than our DFT code's, gave the d states 1 to 9 points more of the valence edge, in one made the lowest empty state another band's, and moved the d states' centre up by up to 0.4 eV and the anion's p down by up to 0.6 in the five where those were compared, while another choice of orbitals often changes a share by 10 to 60% of itself."}, "notes": ["Our DFT code projects the states on free atoms' orbitals, made orthogonal by Löwdin's method, and our own script averages over energy, so counts and shares are approximate.", "A shell's centre is the mean energy of the middle 80% of its filled states, over all its element's atoms, and its marks are the means around their 10% and 90% points. Its count includes its share of the bonds, so a formally empty shell has one too.", "What a shell has below the lowest energy that is counted, as in the 2s bands of N, O and F, is left out, so its count can be short.", "Energies are from the valence-band top, and states are counted down to −12 eV, or −17 for Cs 5p. A shell may have gaps between its marks, so its centre is a mean and needn't be a level. Weight in a distant band can pull a mark far out, and the centre too.", "The U lowers the filled states of the shell that it acts on and raises the empty ones, so these figures depend on its size.", "The shares of the highest filled and the lowest empty state are means over any states that are degenerate with them. Those within 0.3 eV can differ, since a flatter band nearby can outweigh that state.", "The rest of the states lies in shells that aren't named, such as most elements' outer s, or in no orbital, as between the atoms. Most metals' empty p shells aren't projected on, so their neighbours' counts and shares take in part of that weight.", "The empty d shell of Cs isn't projected on, so the other atoms' shares take in part of that weight.", "These states are calculated without spin–orbit coupling, which would split Cs 5p and W 5d.", "The remaining notes are on the crystal's structure and ground state.", "The gap in r²SCAN+U may be too narrow, but a U on Mo or W can also open a gap in a crystal that is really a metal.", "The magnetic orders were compared without spin–orbit coupling, which is strong on W, and can change which is lowest.", "r²SCAN+U can choose the wrong magnetic order, or give one to a crystal that really has none."], "caution": "The crystal's structure or ground state is in some doubt; see the notes after the results.", "values": {"filled_shells": {"Cs 5p": {"electrons_per_atom": 6.0, "centre_eV": -7.37, "lower_mark_eV": -7.9, "upper_mark_eV": -6.0}, "W 5d": {"electrons_per_atom": 3.3, "centre_eV": -3.95, "lower_mark_eV": -7.1, "upper_mark_eV": 0.0}, "F 2p": {"electrons_per_atom": 5.7, "centre_eV": -4.53, "lower_mark_eV": -6.6, "upper_mark_eV": -2.0}}, "shares_within_0.3_eV_of_the_valence_band_top_percent": {"W 5d": 63, "F 2p": 34, "the rest": 3}, "shares_within_0.3_eV_of_the_conduction_band_bottom_percent": {"W 5d": 77, "F 2p": 19, "the rest": 4}, "shares_of_the_highest_filled_state_percent": {"W 5d": 63, "F 2p": 35, "the rest": 3}, "shares_of_the_lowest_empty_state_percent": {"W 5d": 77, "F 2p": 18, "the rest": 4}, "other_spins_edge_below_the_valence_band_top_eV": 1.54, "other_spins_edge_above_the_conduction_band_bottom_eV": 0.95, "top_and_bottom_have_opposite_spins": false}, "structure": {"cell": {"a": 8.414, "c": 6.552}, "sites": [["Cs", "2a", 0, 0, 0], ["Cs", "4h", 0.1913, 0.6913, 0.5], ["W", "2d", 0, 0.5, 0], ["F", "2b", 0, 0, 0.5], ["F", "4g", 0.1645, 0.6645, 0], ["F", "8k", 0.39, 0.89, 0.2282]], "relaxed_in": "r²SCAN+U (U = 3 eV on W)", "starting_structure": "a calculated one from the Alexandria database"}, "ground_state": {"method": "r²SCAN+U", "program": "our DFT code", "energy_above_hull_meV_per_atom": 4, "magnetic_order": "ferromagnetic", "kind_of_order_is_decided_in_this_method": false}, "notes_on_the_results": {"notes": ["The highest energy at which Cs 5p holds most of the states is −6.85 eV, with no empty range between that and the next filled states.", "The remaining notes are on the crystal's structure and ground state.", "The magnetic order is undecided, since the lowest states are too close to rank with confidence.", "The electrons with a U may settle in several states, and this is the lowest that a search found in this cell."]}, "run_times": {"this_property": ["Our DFT code, r²SCAN+U single point with density of states (22 atoms, 36 k-points, 441-point k-mesh for the density of states, spin-polarised): 50 s on 16 vCPUs (Intel Xeon)."]}}